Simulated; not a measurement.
{"fragment": "cyclo[CCCH2CHCHCHCH2CH]", "formula": "C8H8", "face": "Rh(111)", "about": "Part of a network of reactions for the thermal atomic layer deposition of Rh on itself. The slab was cut from the crystal at rev-vdW-DF2's lattice (a = 3.811 Å), and is 6.6 Å thick, with its lowest 50% of atoms held. In rev-vdW-DF2's tests of this slab with Cl, CO and an adatom, a finer k-mesh than the energies' moved an energy of adsorption by up to 0.01 eV (0.6%), a wider cell (where the site was the same) by 0.04 eV (2.1%), and more held layers by 0.06 eV (3.0%), where the percentages are of those energies' mean size. The clean slab has no moment in rev-vdW-DF2, but r²SCAN+rVV10 has a magnetic state that is 3 meV an atom lower, which isn't used.", "method": "Plane-wave PAW DFT. rev-vdW-DF2 made the structures and vibrations, from starts that learned potentials proposed, and r²SCAN+rVV10, optB88-vdW and RPBE are single points on those structures. optB88-vdW is close kin to rev-vdW-DF2, so their agreement shows little, and RPBE has no dispersion, so it binds large fragments too weakly. A star marks what is adsorbed. Each fragment is alone in its cell on a clean face, where a film that grows is crowded and rough. Energies are electronic, with no zero-point energy unless they say so. The slab is Rh64, with its lowest 32 atoms held, in a cell of 1.01 nm² by 22.5 Å, with a dipole correction. Its k-mesh is 2×2 shifted for structures and 3×3 shifted for energies, which are extrapolated from a Gaussian smearing of 0.2 eV. Each energy had a search for lower electronic states. rev-vdW-DF2's also tested for a magnet, and the other methods have spin only where it found one. Free molecules and solids were relaxed in rev-vdW-DF2 too, in cells and meshes of their own, and each method has one cutoff for them and the slab. Atoms count as bonded within 1.22 times the sum of their covalent radii plus 0.1 Å, and hollows of different stacking aren't told apart. Wavenumbers are with the slab held still, so by the reduced mass the stretch of a bond to one of its atoms is too low, by up to about half where that atom is much the lighter.", "search": "The learned potential PET-MAD relaxed 112 starts, which were made by docking it at random sites. It then tried 96 changes to the lowest. Another learned potential relaxed 144 more starts. DFT relaxed 3 of the proposed structures.", "known_errors": ["Against 9 binding energies of H, O and small molecules on Ru, Rh and Ir, derived from measurements, the mean absolute error was 0.33 eV (29% of the mean size) in rev-vdW-DF2, 0.49 (43%) in r²SCAN+rVV10, 0.33 (29%) in optB88-vdW and 0.29 (25%) in RPBE. In rev-vdW-DF2, all of them were too strong. RPBE's error is mostly that of NH₃ and two alkanes, which it binds too weakly or not at all. In rev-vdW-DF2, 7 differences between them of over 0.2 eV (0.61 on average) were 25% off, and 100% had the right sign. So rev-vdW-DF2 missed our pass mark (0.2 eV and 25%, with differences under 50% off and 85% right in sign). Trends between faces are barely tested. No measured case had a halogen, a precursor or a large ligand, or was on Mo or a compound.", "A random 75 early fragments were searched again, about three times as hard and from another seed. In rev-vdW-DF2 that found a state over 0.1 eV lower (3% of a mean formation energy) in 6 of them, by at most 0.8 eV. The larger ones among them had had about 50 to 65 starts on PET-MAD, where later ones have 112."], "first_starts_that_became_something_else_on_PET-MAD": {"[C]1[CH][CH2][CH]2[CH][CH][CH2][C]12*": 3, "[C]1[C][CH]2[CH2][CH][CH][CH]2[CH2]1*": 1, "[C]1[CH][CH2][CH][CH][CH]2[CH2][C]12*": 1, "cyclo[CCCCH2CHCHCHCH2]* + H*": 1, "others": 1}, "formation_energy_eV": {"reaction": "8 CH4(g) → cyclo[CCCH2CHCHCHCH2CH]* + 12 H2(g)", "rev-vdW-DF2": 7.09, "r²SCAN+rVV10": 7.86, "optB88-vdW": 7.19, "RPBE": 10.18, "range": "3.09 eV, 38% of their mean size (0.77 eV without RPBE)", "signs": "agree"}, "in_rev-vdW-DF2": {"bonded": "C to 2 Rh (×2); C to 1 Rh (×4)", "bonds_to_the_slab_Å": {"C1–Rh(s)": [2.02, 2.15], "C2–Rh(s)": [2.06, 2.09], "C6–Rh(s)": [2.24], "C8–Rh(s)": [2.22], "C10–Rh(s)": [2.13], "C15–Rh(s)": [2.14]}, "own_bonds_Å": {"C1–C2": 1.41, "C2–C3": 1.52, "C3–C6": 1.54, "C6–C8": 1.43, "C8–C10": 1.47, "C10–C12": 1.53, "C1–C15": 1.46, "C12–C15": 1.53}, "bader_charge_e": -0.42, "bader_charges_e": {"C1": -0.21, "C2": -0.19, "C3": 0.05, "C6": -0.09, "C8": -0.08, "C10": -0.08, "C12": 0.05, "C15": -0.06}, "work_function_eV": {"clean": 5.43, "with_it": 4.4}, "d_band_centre_of_the_bonded_atoms_when_clean_eV": -1.77, "largest_move_of_a_slab_atom_Å": 0.24, "wavenumbers_cm-1": "116 153 167 227 241 300 329 365 392 394 440 521 558 583 645 690 735 765 802 818 828 871 908 935 968 988 1042 1102 1151 1195 1219 1230 1250 1310 1326 1352 1366 1387 1408 1417 2843 2875 2937 2946 2963 2974 2992 3024", "poses_and_their_eV_above_it_on_the_structures_mesh": [["C to 2 Rh (×2); C to 1 Rh (×4)", 0.0], ["C to 2 Rh (×2); C to 1 Rh (×4)", 0.13]], "structure_Å": "C1 0.00 0.00 1.57; C2 -0.59 1.28 1.63; C3 -0.25 2.40 2.61; H4 -1.11 3.09 2.66; H5 -0.14 1.97 3.63; C6 1.00 3.24 2.29; H7 0.89 4.26 2.68; C8 2.36 2.79 2.24; H9 3.10 3.55 2.52; C10 2.91 1.42 2.19; H11 3.97 1.46 2.49; C12 2.24 0.23 2.86; H13 1.78 0.56 3.82; H14 3.04 -0.47 3.14; C15 1.21 -0.61 2.10; H16 1.05 -1.59 2.56; Rh(s) -0.84 -1.10 0.09; Rh(s) 0.54 1.26 -0.09; Rh(s) -2.12 1.29 0.21; Rh(s) 1.81 3.56 0.23; Rh(s) 3.22 1.25 0.09; Rh(s) 1.89 -1.11 0.13"}, "run_times": ["a search for a fragment's poses with the learned potential PET-MAD (80 atoms): 492 s on 16 vCPUs (AMD EPYC).", "relaxations with a learned potential, and not DFT (80 atoms): 20 s on one shared H100.", "rev-vdW-DF2 relaxation of a slab, 4 runs (64 to 80 atoms): 27 to 135 s each on 16 vCPUs (AMD EPYC).", "rev-vdW-DF2 single point on a slab, with a search for lower electronic states, 3 runs (64 to 80 atoms): 21 to 392 s each on 16 vCPUs (AMD EPYC).", "r²SCAN+rVV10 single point on a slab, with a search for lower electronic states, 2 runs (64 to 80 atoms): 103 to 194 s each on 16 vCPUs (AMD EPYC).", "optB88-vdW single point on a slab, with a search for lower electronic states, 2 runs (64 to 80 atoms): 43 to 74 s each on 16 vCPUs (AMD EPYC).", "RPBE single point on a slab, with a search for lower electronic states, 2 runs (64 to 80 atoms): 26 to 47 s each on 16 vCPUs (AMD EPYC).", "rev-vdW-DF2 force constants of an adsorbate by finite differences in the DFT code, 3 runs (80 atoms): 489 to 504 s each on 16 vCPUs (AMD EPYC)."]}